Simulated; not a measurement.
{"film": "amorphous In–Ga–Zn oxide (In:Ga:Zn = 1:1:4)", "defect": "an oxygen vacancy", "method": "Plane-wave PAW DFT in VASP 6.6.1, with the potentials In_d, Ga_d_GW, Zn, O and H, at 450 eV, in a periodic amorphous cell of about 72 metal atoms, made self-consistent at the one k-point (¼, ¼, ¼). Each run begins with a rough one in PBEsol, which in a charged cell gives a BRMIX warning, as it starts from neutral atoms. Every run is a single point at a structure that r²SCAN relaxed in our DFT code, in a cell that a learned potential had quenched. A defect's structure is a minimum from a search about one site. It needn't be the lowest there, nor its charge the stable one. The cell has one defect for about 100 O, and a uniform background cancels any charge. Its O are matched to the perfect film's by the least movement, which also names any vacant site, and a distance from the defect is from the nearest of that site and its H. The O K edge is the absorption of X-rays by one O's 1s electron, in the dipole approximation, as the mean of three polarisations. The cell is made self-consistent, without spin, with a whole 1s electron or half of one taken from that O and from the cell, in the meta-GGA r²SCAN or LAK. With that density held, the empty levels are found at four special k-points. A line's energy is its level, plus the cost in total energy of the whole hole in the same functional, plus one constant for each method, which puts crystalline ZnO's highest peak at 537.6 eV, the median of seven published spectra, which span 1.1 eV. Lines are Gaussians, 1 eV wide at half height, and there are no vibrations or excitations of a second electron. Everything is for 528 to 548 eV. The edge is where the cross-section first reaches 0.25 Mb, the mean energy is weighted by it, and a peak is a maximum that stands out by 3% of the highest. An initial-state shift is the depth of r²SCAN's 1s level with no hole, less the mean in the perfect cell. For that, the levels of the half of the atoms that lie furthest from the defect are aligned with the perfect cell's. The O is the hydroxyl's, or at a vacancy the one within 4 Å whose level the vacancy changes most, up or down. It's compared with the O at the same site of the perfect film. A film's spectrum would be the mean over all its O. In, Ga and Zn count as bonded to O within 2.65, 2.35 and 2.5 Å, and to H within 2.45, 2.2 and 2.25, and H to O within 1.3.", "film's_making": "The film is modelled by 6 cubic, periodic and stoichiometric cells of 156 atoms, with no surface and no hydrogen of their own. A learned potential cooled each from a melt, at 10 K/ps from 1,900 to 700 K, at no pressure. 2 more of this film's cells were dropped for beginning to crystallise. r²SCAN relaxed the cells to zero pressure, though a cube keeps a shear stress of about 1 GPa, and aged them: it put a vacancy (neutral, and +2) or a proton at each O, or a hydride beside each metal atom, relaxed, undid that and relaxed again, and kept any form that was over 0.04 eV lower with no O–O or metal–metal bond. A wider search can still find lower ones. A sputtered or ALD film isn't made so, and its structure may differ.", "known_errors": "At three sites in r²SCAN with a whole hole, a 3×3×3 mesh in place of the four k-points changed the cross-section by 1% on average, and moved the edge and peaks by at most 0.1 eV, though a faint peak can come or go. No larger cell was tried, and no second code has repeated a spectrum.", "lab_check": "Six measured peaks of crystalline β-Ga₂O₃, In₂O₃ and Mg(OH)₂ were compared with our nearest ones. On the scale that we had fixed beforehand, from the highest peaks of ZnO and MgO, r²SCAN's with a whole hole were 1.0 eV off on average, or 30% of the peaks' spacing, which misses our bar of 15%. That matched different peaks of MgO, so after seeing the spectra we set the scale here on ZnO alone. On it the miss is 0.5 eV (15%) with a whole hole in either functional, which is no fresh test. Half a hole does as well on the oxides, but gives no separate first peak in the hydroxide. The heights weren't checked, and we found no measured spectrum of a film like these or of a defect.", "series": "O K edges: oxygen vacancies in amorphous In–Ga–Zn oxide (In:Ga:Zn = 1:1:4)", "cell": {"name": "cell 4, site 130", "atoms_with_no_defect": "In12 Ga12 Zn48 O84", "side_Å": 12.52, "film's_density_g/cm³": 5.7}, "charge": "0", "metals_about_the_vacant_site_in_the_perfect_film": "InGaZn", "atoms_within_4_Å_of_the_defect_or_described_below,_by_their_numbers_in_this_cell,_xyz_in_Å": "the vacant site: 0.00 0.00 0.00; In 2: -0.06 -0.81 0.70; Zn 37: 1.03 1.37 -0.46; O 126: -0.06 -2.77 -0.23; O 134: -0.33 2.22 -1.77; O 116: 2.28 -1.26 1.20; O 120: -1.94 -1.30 1.69; Ga 23: -0.57 -2.14 -1.92; O 107: 1.58 2.11 1.34; O 84: 0.25 -0.85 -2.91; O 85: -2.26 -1.42 -1.55; Zn 53: 2.06 0.43 2.30; Zn 42: -0.17 2.75 1.87; O 86: -1.70 1.70 2.34; Zn 56: -0.54 0.89 -3.27; Zn 70: -3.26 -1.11 0.12; O 145: 0.51 -0.01 3.45; O 127: 2.56 1.83 -1.57; Zn 31: -3.02 1.92 1.09; In 10: -1.70 -0.09 3.48; Ga 13: -1.48 3.48 -1.08", "about_this_form": ["The perfect film here is a lower form of the cell, to which the search for this defect led."], "O": "atom 107", "is": "the most changed O within 4 Å", "neighbours_(and_how_many_O_each_metal_has)": "Zn at 1.93 Å (4 O), Zn at 1.95 Å (4 O), Zn at 1.99 Å (4 O), Zn at 2.03 Å (3 O)", "from_the_defect_Å": 2.96, "in_the_perfect_film": "Zn at 1.93 Å (4 O), Zn at 1.96 Å (4 O), Zn at 1.97 Å (4 O), Zn at 2.03 Å (4 O)", "moved_from_there_Å": 0.06, "initial-state_shift_in_r²SCAN_eV": 0.26, "of_which_the_change_from_the_perfect_film_eV": -0.17, "absorption_in_the_perfect_film": {"cross-section_in_Mb_at_every_0.5_eV_from_528_eV": {"r²SCAN, whole hole": "0.00 0.00 0.00 0.00 0.00 0.00 0.01 0.06 0.16 0.33 0.52 0.68 0.89 1.00 0.98 1.05 1.19 1.19 1.10 0.93 0.69 0.50 0.49 0.53 0.48 0.44 0.43 0.42 0.39 0.35 0.35 0.36 0.37 0.38 0.37 0.38 0.39 0.38 0.36 0.35 0.34", "r²SCAN, half a hole": "0.00 0.00 0.00 0.00 0.00 0.01 0.05 0.12 0.23 0.37 0.47 0.59 0.74 0.80 0.84 1.02 1.27 1.47 1.47 1.25 0.91 0.73 0.73 0.70 0.63 0.57 0.55 0.54 0.48 0.45 0.46 0.45 0.45 0.44 0.44 0.44 0.44 0.44 0.42 0.39 0.36", "LAK, whole hole": "0.00 0.00 0.00 0.00 0.00 0.00 0.02 0.07 0.20 0.38 0.55 0.71 0.92 0.98 0.95 1.04 1.16 1.13 1.04 0.86 0.63 0.47 0.48 0.50 0.45 0.43 0.41 0.39 0.38 0.34 0.33 0.34 0.35 0.36 0.36 0.38 0.38 0.38 0.36 0.35 0.33"}, "peaks_in_eV_(and_Mb)": {"r²SCAN, whole hole": "536.2 (1.21), 539.4 (0.53), 546.0 (0.39)", "r²SCAN, half a hole": "536.7 (1.49)", "LAK, whole hole": "536.1 (1.16), 539.3 (0.51), 546.1 (0.38)"}, "edge_eV": {"r²SCAN, whole hole": 532.28, "r²SCAN, half a hole": 532.07, "LAK, whole hole": 532.15}, "mean_energy_eV": {"r²SCAN, whole hole": 538.58, "r²SCAN, half a hole": 538.84, "LAK, whole hole": 538.5}}, "absorption_with_the_defect": {"cross-section_in_Mb_at_every_0.5_eV_from_528_eV": {"r²SCAN, whole hole": "0.00 0.00 0.00 0.00 0.00 0.01 0.04 0.13 0.27 0.43 0.60 0.73 0.80 0.84 0.93 1.06 1.02 0.95 0.98 0.91 0.70 0.59 0.58 0.53 0.49 0.48 0.48 0.45 0.42 0.41 0.37 0.36 0.38 0.37 0.34 0.34 0.37 0.37 0.35 0.34 0.33", "r²SCAN, half a hole": "0.00 0.00 0.00 0.00 0.01 0.04 0.11 0.21 0.33 0.47 0.58 0.66 0.71 0.77 0.93 1.06 1.11 1.20 1.25 1.09 0.90 0.82 0.77 0.69 0.63 0.62 0.60 0.57 0.55 0.50 0.46 0.47 0.46 0.42 0.40 0.42 0.43 0.41 0.39 0.37 0.36", "LAK, whole hole": "0.00 0.00 0.00 0.00 0.00 0.01 0.06 0.16 0.30 0.46 0.61 0.73 0.80 0.86 0.96 1.03 0.95 0.91 0.93 0.83 0.64 0.57 0.56 0.52 0.48 0.46 0.46 0.42 0.40 0.38 0.34 0.34 0.36 0.35 0.33 0.34 0.37 0.36 0.34 0.33 0.32"}, "peaks_in_eV_(and_Mb)": {"r²SCAN, whole hole": "535.6 (1.07), 546.2 (0.37)", "r²SCAN, half a hole": "536.9 (1.25)", "LAK, whole hole": "535.4 (1.03), 546.1 (0.38)"}, "edge_eV": {"r²SCAN, whole hole": 531.94, "r²SCAN, half a hole": 531.69, "LAK, whole hole": 531.83}, "mean_energy_eV": {"r²SCAN, whole hole": 538.55, "r²SCAN, half a hole": 538.73, "LAK, whole hole": 538.46}}, "change_from_the_perfect_film_eV": {"edge": {"r²SCAN, whole hole": -0.34, "r²SCAN, half a hole": -0.38, "LAK, whole hole": -0.32}, "mean energy": {"r²SCAN, whole hole": -0.03, "r²SCAN, half a hole": -0.11, "LAK, whole hole": -0.04}}, "run_times": ["r²SCAN ground state, with core levels and field gradients, in VASP, 2 runs (155 to 156 atoms): 528 to 752 s each on 16 vCPUs (AMD EPYC, Intel Xeon).", "r²SCAN single point with a core hole, and its absorption at that density, in VASP, 2 runs (155 to 156 atoms): 2,242 to 2,446 s each on 16 vCPUs (AMD EPYC, Intel Xeon).", "r²SCAN single point with half a core hole, and its absorption at that density, in VASP, 2 runs (155 to 156 atoms): 2,329 to 2,422 s each on 16 vCPUs (AMD EPYC, Intel Xeon).", "LAK single point with a core hole, and its absorption at that density, in VASP, 2 runs (155 to 156 atoms): 2,413 to 2,885 s each on 16 vCPUs (AMD EPYC).", "LAK ground state, with core levels and field gradients, in VASP, 2 runs (155 to 156 atoms): 473 to 741 s each on 16 vCPUs (AMD EPYC, Intel Xeon)."]}